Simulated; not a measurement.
{"formula": "Eu2VF8", "space_group": "P-1", "property": "relaxed structure and formation energy", "method": {"name": "r²SCAN+U (U = 1 eV on V)", "program": "dft", "known_error": "On oxides and halides with a U in our tests, it missed measured formation enthalpies by 0.03 eV per atom and volumes by 1% on average. Its competing phases and elements may have used any of our builds. Put on one zero, their energies agreed within 0.13 meV per atom in nine of ten, but about one magnetic run in fifty ended in another state."}, "notes": ["A learned potential took the relaxation's first steps, and DFT finished it. No distortion of lower symmetry was looked for, except any that an order of spins or orbitals brings, so the crystal may be unstable against one.", "The hull is built from a list of measured and predicted phases of these elements, in the same method. Most of those were relaxed by a learned potential and then loosely by DFT, which in a few left the potential's cell as it was.", "The energies of the metals with a U, and of O₂, F₂ and Cl₂, each have a shift that is fitted to measured formation enthalpies.", "In our tests on fluorides of Cr and Co, the method favoured the metal's higher valence by about 0.2 eV per metal atom, which bears on the energy above the hull.", "The states at the Fermi level are averaged over about 0.1 eV.", "A label such as F1 counts that element's sites, in the structure's order.", "The crystal's structure is within 0.1 Å of space group C2/m.", "The formation energy is relative to distorted bcc Eu (antiferromagnetic in r²SCAN), V's fitted energy and F₂'s fitted energy.", "Our list of phases has no other structure of this formula, so none was compared.", "r²SCAN can make the volume of a compound of divalent Eu 5% too small. It also binds trivalent Eu too weakly, by about 0.6 eV for each Eu atom beyond its usual error, in our test against measurement.", "r²SCAN+U can choose the wrong magnetic order, or give one to a crystal that really has none.", "With a U, an order of the d orbitals can distort a crystal far more than it really does."], "caution": "Some of these results are doubtful; see the notes after them.", "values": {"formation_energy_eV_per_atom": -3.854, "energy_above_hull_meV_per_atom": 0, "band_gap_eV": 0.0, "states_at_fermi_level_per_eV_per_atom": 0.94, "unenhanced_sommerfeld_coefficient_mJ_per_K2_per_mol_of_atoms": 2.22, "density_g_per_cm3": 5.33, "volume_Å3_per_atom": 14.36, "magnetic_order": "ferromagnetic", "kind_of_order_is_decided_in_this_method": false, "net_moment_μB_per_formula_unit": 15.0, "dimensions_of_bonding": 3, "is_polar": false, "nearest_neighbours_Å": {"V–F": 1.87, "Eu–F": 2.32}, "neighbours": {"Eu": "8 F at 2.32 to 2.53 Å [EuF₈ triangular dodecahedron]", "V": "6 F (2 at 1.87, 2 at 1.96 and 2 at 2.01 Å) [VF₆ octahedron, angles 85 to 95°]", "F1": "3 Eu (1 at 2.37, 1 at 2.44 and 1 at 2.45 Å)", "F2": "1 V at 1.87 Å and 1 Eu at 2.32 Å", "F3": "1 V at 1.96 Å and 2 Eu at 2.41 and 2.53 Å", "F4": "1 V at 2.01 Å and 2 Eu at 2.37 and 2.47 Å"}, "shortest_distances_of_other_pairs_Å": {"Eu–V": 3.57, "Eu–Eu": 3.88}, "lowest_mixture_of_other_formulas": [{"formula": "Eu2F5", "space_group": "C2/c", "share_of_atoms": 0.636, "formation_energy_eV_per_atom": -4.231, "structure_is_from": "our own calculations"}, {"formula": "VF3", "space_group": "R-3c", "share_of_atoms": 0.364, "formation_energy_eV_per_atom": -3.192}], "energy_above_that_mixture_meV_per_atom": -1}, "structure": {"cell": {"a": 4.643, "b": 6.088, "c": 6.176, "alpha": 73.84, "beta": 74.59, "gamma": 74.21}, "sites": [["Eu", "2i", 0.3673, 0.328, 0.3321], ["V", "1a", 0, 0, 0], ["F", "2i", 0.1935, 0.5849, 0.5895], ["F", "2i", 0.2371, 0.1227, 0.1203], ["F", "2i", 0.2606, 0.6861, 0.0491], ["F", "2i", 0.2619, 0.0478, 0.6802]], "relaxed_in": "r²SCAN+U (U = 1 eV on V)", "before_relaxation": {"source": "a guess, made by putting other elements into another crystal's structure, and relaxing or resizing it with learned potentials", "space_group": "C2/m", "cell": {"a": 9.801, "b": 7.361, "c": 4.622, "beta": 109.76}, "sites": [["Eu", "4i", 0.33, 0, 0.6307], ["V", "2a", 0, 0, 0], ["F", "4i", 0.1234, 0, 0.7652], ["F", "4i", 0.4125, 0, 0.1926], ["F", "8j", 0.1339, 0.1831, 0.2631]]}}, "notes_on_the_results": {"notes": ["The crystal's relaxation began in space group C2/m with 11 atoms in the primitive cell, and didn't keep that symmetry.", "Through its 8 F, Eu shares edges with 4 Eu and 1 V, and corners with 2 Eu and 3 V. Through its 6 F, V shares edges with 2 Eu, and corners with 6 Eu.", "Its Eu has a moment of about 6 μB, which marks it as trivalent, or nearly so. The real trivalent ion has no moment in its ground state, since its orbital moment, which is left out here, cancels its spin. r²SCAN+U also puts its one empty majority-spin 4f level at or just above the Fermi level, which closes any real gap or makes it far too narrow.", "The magnetic order is undecided, since the lowest states are too close to rank with confidence.", "Occupations of the d shells' natural orbitals, out of 1 for each spin, with U = 1 eV on V: V, majority 0.99 × 2, 0.23, 0.17, 0.13 and minority 0.19, 0.15, 0.09, 0.07, 0.06.", "The electrons with a U may settle in several states, and this is the lowest that a search found in this cell. The orbitals with a U have less symmetry than the starting structure, and the atoms were free to follow.", "Any gap is under 0.05 eV. Its Fermi level lies less than 0.1 eV above a gap of about 0.4 eV, with 1 electron between them for every 11 atoms, and less than 0.1 eV below a gap of about 0.7 eV, with 1 hole between them for every 11 atoms. r²SCAN puts europium's filled 4f states too high, which often closes a gap, and then makes its magnetic order unreliable. In that functional the crystal's electrons nearly fill whole bands, so the real one may well be a semiconductor."]}, "run_times": {"relaxation_and_ground_state": ["The learned potential PET-OMat, first guess at the structure, which DFT may not use (11 atoms): 19 s on 4 vCPUs (Intel Xeon).", "r²SCAN+U single point, 2 runs (11 atoms, 60 k-points, spin-polarised): 12 s each on 4 vCPUs (Intel Xeon).", "r²SCAN+U single point, 35 runs (spin-polarised): from 8 s (11 atoms, 224 k-points, light settings) to 16 min (44 atoms, 192 k-points) on 16 vCPUs, summing to 62 min.", "r²SCAN+U search for the lowest filling of the orbitals, 2 runs (spin-polarised, light settings): 94 s (11 atoms, 18 k-points) and 5.4 min (22 atoms, 12 k-points) on 4 vCPUs (Intel Xeon).", "r²SCAN+U relaxation, 4 runs (spin-polarised): from 29 s (11 atoms, 252 k-points, 6 steps) to 12 min (22 atoms, 384 k-points, 13 steps) on 16 vCPUs (Intel Xeon), summing to 26 min.", "r²SCAN+U single point (11 atoms, 175 k-points, spin-polarised, light settings): 59 s on 16 vCPUs (Intel Xeon).", "r²SCAN+U single point with band energies, 3 runs (11 atoms, 616 k-points, spin-polarised): from 51 s (bands at 51 k-points) to 68 s (bands at 373 k-points) on 16 vCPUs (Intel Xeon), summing to 3.0 min.", "Together these used 25 vCPU-hours."]}}